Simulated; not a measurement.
{"formula": "ZnSe", "space_group": "P6_3mc", "property": "barrier to an ion's migration", "of": {"ion": "Zn", "charge": 2, "mechanism": "interstitial", "path": "the easiest"}, "method": {"name": "r²SCAN in a supercell, on paths from nudged elastic bands in the learned potential PET-MAD", "program": "The DFT code, with UPET 0.3.1 and ASE 3.30 for the paths", "known_error": "For insulators' own interstitials we have compared only four barriers with measurements, and plain r²SCAN was 0.2 to 0.4 eV too low for F in three fluorites, and 0.06 for Ag in AgBr."}, "notes": ["The barrier is the least energy, above the lowest form of one isolated interstitial, at which the hops that were found join into an endless path. The energy to make the interstitial, its binding to other defects, and zero-point motion are left out.", "The supercell has 48 atoms and repeats every 10.4 Å, with the crystal's lattice held. The interstitial is made by adding Zn²⁺, against a uniform background charge, so no polaron goes with it.", "The potential's own figures and the hops' lengths come from structures that the learned potential PET-MAD relaxed and DFT didn't. The potential was trained on r²SCAN, and has no notion of charge.", "The limiting hop is that of DFT's path, and needn't be the one that sets the potential's own barrier.", "Within one search, any second potential only recalculates the energies, with no atom moved, and its figures aren't given here.", "The search follows a limited number of forms and hops, and can miss a lower path.", "Fixed settings of the search for hops, unless a run says otherwise: BFGS relaxes the defect's forms to 0.015 eV/Å or for 150 steps, whichever comes first. Each hop is first relaxed halfway along, in up to 5 of the roomiest ways past the atoms in between. Only hops that may bear on a barrier, and a few more, get a band, by one of those ways. Another way gets one only if its middle lies below that band's top, so a lower way can be missed. A band starts with 5 to 9 images between its ends, and has springs of 1 eV/Å² and the improved tangent. FIRE moves it to 0.3 eV/Å or for 25 steps, and then, with its top image climbing and looser limits for the others, to 0.04 eV/Å or for 80 steps. A band that passes a resting place is split there. A top image that hasn't settled is then moved on its own, by BFGS. A hop is given up if its ends relax to other places, if over 0.12 eV/Å is left on its top image, or if an atom jumps over 2.2 Å between images. In a larger cell BFGS relaxes each form and saddle to 0.01 eV/Å or for 110 steps, with a saddle kept from moving along its band. Any band still running 120 minutes into the search is stopped, and so is any relaxation at 180 minutes.", "Fixed settings of DFT's correction of a hop: it takes up to 10 quasi-Newton steps, which start from the potential's force constants and move no atom over 0.2 Å. They end once the next is predicted to change the energy by under 0.02 eV, or 0.06 after the last that is allowed, and that change is added. A saddle whose first forces reach 0.15 eV/Å (rms) is also tested by a step off it, if any step is left.", "The remaining notes are on the crystal's structure and ground state.", "The gap in r²SCAN is typically 20 to 30% too narrow, by our tests."], "caution": "Some of these results are doubtful; see the notes after them.", "structure": {"cell": {"a": 4, "c": 6.57}, "sites": [["Zn", "2b", "1/3", "2/3", 0], ["Se", "2b", "1/3", "2/3", 0.374]], "relaxed_in": "r²SCAN", "starting_structure": "a measured one from the Crystallography Open Database"}, "values": {"barrier_eV": 0.12, "path_crosses_the_crystal": "in the ab plane", "hops_calculated_in_DFT": [{"between": "form A and form B", "length_Å": 2.31, "saddle_above_the_lowest_form_eV": 0.12}, {"between": "form A and form A", "length_Å": 3.28, "direction": "along c", "saddle_above_the_lowest_form_eV": 0.17}, {"between": "form A and form B", "atoms_move_by_Å": [2.59, 1.92], "saddle_above_the_lowest_form_eV": 0.28}, {"between": "form A and form A", "atoms_move_by_Å": [3.13, 2.59], "saddle_above_the_lowest_form_eV": 0.28}], "energy_above_the_lowest_form_eV": {"form A": 0.0, "form B": 0.04}, "neighbours_of_the_moving_ion": {"at_the_limiting_saddle": "3 Se at 2.37 Å and 3 Zn at 2.54 to 2.70 Å", "nearest_other_atom_there": "Se at 3.37 Å", "nearest_Se_there_had_they_not_moved": "2.30 to 2.34 Å"}, "by_the_learned_potential_alone": {"barrier_without_size_correction_eV": null, "energies_along_the_limiting_hop_without_size_correction_eV": [0.0, 0.12, 0.28, 0.35, 0.36, 0.3, 0.23], "limiting_hop_bows_by_Å": 0.0}}, "ground_state": {"method": "r²SCAN", "program": "dft", "energy_above_hull_meV_per_atom": 0, "magnetic_order": "none"}, "notes_on_the_results": {"notes": ["As the potential relaxes it in this supercell, without DFT, the interstitial can rest in several forms. Form A is at (0.00, 0.00, 0.18), with 6 Se at 2.66 to 3.08 Å and 3 Zn at 2.69 Å. Form B, which is 0.22 eV higher, is at (0.67, 0.33, 0.21), with 4 Se at 2.35 to 2.52 Å and 1 Zn at 2.39 Å.", "The barrier isn't corrected for the strain between the defect and its periodic copies, which is often worth 0.1 eV. The potential's correction, from a cell of 192 atoms (17.3 Å), wasn't applied, since the potential misses r²SCAN's energy for a form or saddle here by over 0.2 eV.", "On the potential's interstitial and saddle, r²SCAN found forces of 0.21 eV/Å (rms). Relaxing them in r²SCAN moved atoms by up to 0.14 Å. That took 2 steps for the interstitial and 1 step for the saddle.", "Of 13 candidate hops, the potential has a finished band for 9. Those with no finished band include one from form B to form B, in which 2 atoms move, by 2.68 and 2.68 Å, whose roughly relaxed middle lies at 0.61 eV.", "Joining hops into one network in all three directions takes 0.17 eV, by a calculation that rests partly on structures which only the potential relaxed.", "The potential's own barrier has no value, since the interstitial's forms shift against each other by 0.22 eV between supercells of 48 and 192 atoms. Taken as they stand, its energies give 0.34 eV in this supercell."]}, "run_times": {"this_property": ["The learned potential PET-MAD, relaxations and nudged elastic bands for an interstitial's hops, then single points of the smaller cell in PET-OMat (49 atoms, at least 9 paths, minima and saddles relaxed again with 193 atoms): 9.5 min on 16 vCPUs (AMD EPYC).", "The learned potential PET-MAD, finite-difference Hessian to precondition DFT's steps, 6 runs (49 atoms): 25 to 31 s each on 4 vCPUs (Intel Xeon), summing to 2.8 min.", "r²SCAN single point, 18 runs (49 atoms, 1 k-point, charged cell): 19 to 30 s each on 4 vCPUs (AMD EPYC), summing to 7.5 min.", "Together these used 3.2 vCPU-hours."]}}